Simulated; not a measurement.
{"reaction": "ZnMe(dmae) → ZnMe + dmae", "what": "Loss of dmae from (2-dimethylaminoethoxo)(methyl)zinc as a radical, in the gas", "ligands": {"Me": "methyl", "dmae": "2-dimethylaminoethoxo"}, "about": "Each species is calculated as one uncharged molecule in vacuum, in its lowest form found, whatever its form in a real solid, liquid or vapour. Molecules are chosen to fill series, and some have never been made.", "series": ["Loss of X from ZnMeX as a radical, in the gas", "Loss of dmae from Zn(dmae)Z as a radical, in the gas"], "method": {"program": "The DFT code, in Gaussian basis sets, with all electrons and scalar relativity (X2C).", "structures": "Shapes, conformers and spins were searched with the learned potential OrbMol-v2. The lowest few of each spin were then relaxed in PBE0-D3(BJ), which also gave the harmonic vibrations. That used x2c-TZVPPall on C and H, and the energies' basis on other atoms.", "energies": "Single points on those structures, each with a search for lower electronic states, in x2c-TZVPPall (quadruple zeta from K on) with added diffuse functions, and with no counterpoise correction. Open shells are unrestricted, and so is a singlet where that lowers it. Each species has the spin that is lowest in ωB97M-V, which is the main method. ωB97M(2) is a double hybrid.", "CCSD(T)": "On restricted Hartree–Fock orbitals, in x2c-TZVPPall, plus MP2's change on going to x2c-QZVPPall with added diffuse functions. Hf to Hg instead have cc-pwCVTZ-PP and cc-pwCVQZ-PP, with core potentials. The valence is correlated, with any shells just under it, and the rest is frozen. It isn't extrapolated to a complete basis.", "thermal_terms": "An ideal gas at 1 bar, of rigid rotors with PBE0-D3(BJ)'s unscaled harmonic vibrations. The entropy of modes under about 100 cm⁻¹ is damped by Grimme's formula. Only one conformer counts, so entropies and free energies of floppy molecules are rough. All the methods share these terms, and the spin–orbit shift.", "charges_and_bond_orders": "Intrinsic charges and spin populations come from the DFT code's own form of intrinsic atomic orbitals, and bond orders are Wiberg–Mayer indices in similar orbitals.", "spin_orbit_coupling": "Only degenerate radicals' first-order lowering is counted, from their PBE0 orbitals, or for a free atom from the DFT code's built-in PBE atom."}, "check_against_measurements": "This reaction counts as unchecked, as the check had too few cases like it. On 36 measured main-group bond enthalpies (nearly all to H, halogens or alkyls, and none of them to Ga or In), ωB97M-V is off by a mean of 10 kJ/mol (3.1%), and passes the marks that were set beforehand.", "check_of_the_search": "Of 139 random reactions that were searched again, with 2.5 times the effort and other random starts, 0 of 263 species and 2 of 32 saddles came out over 4 kJ/mol lower. The largest fall in a barrier was 41 kJ/mol (13%). The reaction enthalpies moved by a mean of 0.1 kJ/mol (0.04%). That leaves out 1 whose repeat hadn't ended.", "doubts": ["Some of these results are doubtful; see the notes after them."], "products_less_reactants": {"enthalpy_at_298_K_kJ_per_mol": {"ωB97M-V": 407.5, "PBE0-D3(BJ)": 379.1, "r²SCAN-D4": 370.5, "ωB97M(2)": 421.9, "CCSD(T)": 444.0}, "agreement": "The 5 values agree on its sign. They span 74 kJ/mol, or 18% of ωB97M-V's.", "its_parts_kJ_per_mol": {"ωB97M-V electronic energy": 420.6, "spin–orbit shift": 0.0, "PBE0-D3(BJ) zero-point energy": -14.5, "heating to 298 K": 1.3}, "PBE0-D3(BJ)_entropy_at_298_K_J_per_mol_K": 176, "ωB97M-V_Gibbs_energy_at_1_bar_kJ_per_mol": {"298 K": 355, "500 K": 317, "700 K": 280}, "D3(BJ)_dispersion's_part_of_PBE0's_value_kJ_per_mol": 13.1}, "the_broken_bond_in_PBE0-D3(BJ)": {"ligand": "dmae", "binds": "by 2 of its 2 possible donor atoms", "distances_Å": {"Zn–O": 1.827, "Zn–N": 2.26}, "sum_of_those_bonds'_orders": 0.45, "ligand's_intrinsic_charge_e": -0.74, "ligand's_Bader_charge_e": -0.61, "electronic_energy_to_part_the_unrelaxed_fragments_kJ_per_mol": 427, "their_relaxation_afterwards_kJ_per_mol": {"the rest": -3, "the ligand": -32}}, "ceilings_on_the_rate": {"method": "A rough ceiling, as no path was searched: the equilibrium constant, times the rate at which the two products would rejoin if every collision of hard spheres 5 Å across did so, and at most kT/h. A barrier to rejoining, a change of spin or the need to line up makes the real rate lower, perhaps by powers of ten. It's the forward rate alone, in the high-pressure limit, so a small molecule at a reactor's pressure can be far slower, and a surface far faster. The rates aren't checked against measurements, and an error of 10 kJ/mol changes one 8-fold at 300 °C. The methods share their entropies, whose error can be tenfold too, and isn't in the spread.", "200 °C": {"log10_of_the_rate_per_s": {"ωB97M-V": -25.8, "PBE0-D3(BJ)": -22.7, "r²SCAN-D4": -21.7, "ωB97M(2)": -27.4, "CCSD(T)": -29.8}, "spread_across_methods_in_powers_of_ten": 8.1, "in_ωB97M-V": {"set_by": "the products' parting", "ΔH_kJ_per_mol": 406, "log10_of_the_prefactor_of_exp(−ΔH/RT)_per_s": 19.1}}, "300 °C": {"log10_of_the_rate_per_s": {"ωB97M-V": -17.9, "PBE0-D3(BJ)": -15.3, "r²SCAN-D4": -14.5, "ωB97M(2)": -19.2, "CCSD(T)": -21.2}, "spread_across_methods_in_powers_of_ten": 6.7, "in_ωB97M-V": {"set_by": "the products' parting", "ΔH_kJ_per_mol": 406, "log10_of_the_prefactor_of_exp(−ΔH/RT)_per_s": 19.0}}, "400 °C": {"log10_of_the_rate_per_s": {"ωB97M-V": -12.4, "PBE0-D3(BJ)": -10.2, "r²SCAN-D4": -9.5, "ωB97M(2)": -13.5, "CCSD(T)": -15.2}, "spread_across_methods_in_powers_of_ten": 5.7, "in_ωB97M-V": {"set_by": "the products' parting", "ΔH_kJ_per_mol": 405, "log10_of_the_prefactor_of_exp(−ΔH/RT)_per_s": 19.0}}}, "species": [{"species": "ZnMe(dmae)", "name": "(2-dimethylaminoethoxo)(methyl)zinc", "formula": "C5H13NOZn", "spin": "singlet", "starts_relaxed": {"by the learned potential": 24, "by DFT, until clearly higher": 1}, "in_PBE0-D3(BJ)": {"bonds_to_the_centre": [{"ligand": "Me", "count": 1, "distances_Å": {"Zn–C": 1.927}, "bond_order": 0.63, "relaxed_force_constant_N_per_m": 226, "ligand's_intrinsic_charge_e": -0.57}, {"ligand": "dmae", "count": 1, "binds": "by 2 of its 2 possible donor atoms", "distances_Å": {"Zn–O": 1.827, "Zn–N": 2.26}, "sum_of_those_bonds'_orders": 0.45, "ligand's_intrinsic_charge_e": -0.74}], "angles_degrees": {"C–Zn–N": [116], "C–Zn–O": [159], "N–Zn–O": [85]}, "centre's_charge_e": {"intrinsic": 1.31, "Bader": 1.01}, "dipole_moment_D": 4.03, "highest_filled_level_eV": -6.64, "orbital_gap_eV": 6.25, "zero_point_energy_kJ_per_mol": 472.4, "entropy_at_298_K_J_per_mol_K": 433, "strongest_harmonic_infrared_bands_[cm⁻¹,km/mol]": [[630, 56], [1157, 139], [2934, 89], [2992, 47], [2999, 224]], "atoms_Å": "Zn 0.000 0.000 0.000; C 1.638 -0.827 -0.588; H 1.458 -1.754 -1.135; H 2.195 -0.155 -1.246; H 2.280 -1.060 0.265; O -1.791 0.232 0.276; C -2.169 1.427 0.860; C -1.071 1.997 1.752; N 0.215 1.988 1.052; C 1.339 2.099 1.965; C 0.282 3.021 0.029; H -2.450 2.177 0.100; H -3.061 1.288 1.487; H -0.964 1.350 2.627; H -1.323 3.009 2.105; H 2.273 2.006 1.409; H 1.295 1.298 2.702; H 1.342 3.062 2.496; H 0.225 4.027 0.469; H 1.222 2.934 -0.517; H -0.540 2.906 -0.676"}}, {"species": "ZnMe", "name": "methylzinc", "formula": "CH3Zn", "spin": "doublet", "⟨S²⟩_in_ωB97M-V": 0.756, "starts_relaxed": {"by the learned potential": 16, "by DFT, until clearly higher": 3}, "in_PBE0-D3(BJ)": {"bonds_to_the_centre": [{"ligand": "Me", "count": 1, "distances_Å": {"Zn–C": 2.005}, "bond_order": 0.64, "relaxed_force_constant_N_per_m": 138, "ligand's_intrinsic_charge_e": -0.57}], "centre's_charge_e": {"intrinsic": 0.57, "Bader": 0.32}, "centre's_intrinsic_spin_population": 0.57, "dipole_moment_D": 0.25, "highest_filled_level_eV": -5.12, "orbital_gap_eV": 2.98, "zero_point_energy_kJ_per_mol": 89.6, "entropy_at_298_K_J_per_mol_K": 254, "strongest_harmonic_infrared_bands_[cm⁻¹,km/mol]": [[452, 9], [1099, 5], [1432, 8], [3048, 14], [3156, 14]], "atoms_Å": "Zn 0.000 0.000 0.000; C -0.576 1.167 -1.526; H -1.552 1.592 -1.293; H -0.636 0.559 -2.429; H 0.159 1.962 -1.656"}}, {"species": "dmae", "name": "2-dimethylaminoethoxyl radical", "formula": "C4H10NO", "smiles": "CN(C)CC[O]", "spin": "doublet", "⟨S²⟩_in_ωB97M-V": 0.758}], "notes_on_the_results": {"doubts": ["ωB97M-V's reaction energy is 37 kJ/mol below CCSD(T)'s 457 (both electronic), so the main value is unsure."]}, "run_times": ["search over shapes, conformers and spins, with the learned potential OrbMol-v2, 3 runs (5 to 21 atoms): 18 to 62 s each on 4 vCPUs (AMD EPYC, Intel Xeon).", "PBE0-D3(BJ) relaxations and vibrations, in the DFT code (21 atoms): 231 s on 8 vCPUs (AMD EPYC).", "single points in four functionals, with PBE0's charges and bond orders, in the DFT code (21 atoms): 157 s on 8 vCPUs (AMD EPYC).", "PBE0-D3(BJ) relaxations and vibrations, in the DFT code, 2 runs (5 to 16 atoms): 45 to 90 s each on 4 vCPUs (AMD EPYC).", "single points in four functionals, with PBE0's charges and bond orders, in the DFT code, 2 runs (5 to 16 atoms): 32 to 119 s each on 4 vCPUs (AMD EPYC).", "CCSD(T) in a triple-zeta basis, and MP2 in a quadruple-zeta one, in the DFT code (21 atoms): 622 s on 32 vCPUs (AMD EPYC).", "CCSD(T) in a triple-zeta basis, and MP2 in a quadruple-zeta one, in the DFT code (5 atoms): 20 s on 4 vCPUs (AMD EPYC).", "CCSD(T) in a triple-zeta basis, and MP2 in a quadruple-zeta one, in the DFT code (16 atoms): 837 s on 16 vCPUs (AMD EPYC).", "PBE0-D3(BJ) single points of the two unrelaxed fragments, in the DFT code (16 atoms): 17 s on 4 vCPUs (AMD EPYC)."]}